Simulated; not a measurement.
{"formula": "Hf2V3Al", "space_group": "R-3m", "property": "magnetic moments under pressure", "method": {"name": "r²SCAN, from cells of slightly less and more volume with the shape and atoms relaxed, at 0 K", "program": "dft", "known_error": "In our tests of r²SCAN on three strongly magnetic metals, the net moment's fall with pressure was within 12% of the measured one in two of them, but three times too small in YFe₂, and in 29 crystals whose d ln m/d ln V was 1 or more, another meta-GGA found no magnetic order in half, and typically differed by a factor of two in the rest."}, "notes": ["r²SCAN can give V, Cr or Mn moments that are too large, or that the real metal lacks, and may then make it far too soft. In one test, on ten metals in which a third or more of the atoms were of those elements and had at least 1 μB, three bulk moduli were 24 to 43% below the measured ones, and the rest within 18%.", "The values leave out spin–orbit coupling.", "The remaining notes are on the crystal's structure and ground state.", "r²SCAN can give a metal moments that are too large, or that the real one lacks, and can choose the wrong order."], "caution": "The crystal's structure or ground state is in some doubt; see the notes after the results.", "structure": {"cell": {"a": 5.156, "c": 13.288}, "sites": [["Hf", "6c", 0, 0, 0.378], ["V", "9d", 0.5, 0, 0.5], ["Al", "3a", 0, 0, 0]], "relaxed_in": "r²SCAN", "starting_structure": "a calculated one from the Alexandria database"}, "values": {"log_moment_slope_with_log_volume": 4.06, "hydrostatic_bulk_modulus_GPa": 110}, "ground_state": {"method": "r²SCAN", "program": "dft", "energy_above_hull_meV_per_atom": 48, "magnetic_order": "antiferromagnetic"}, "notes_on_the_results": {"notes": ["With 2% less and more volume (steps of 0.02 in ln V), and the shape and atoms relaxed, in the same magnetic order, the pressure changes by +2.28 and −2.14 GPa, which is a bulk modulus of 110 GPa. Each 1% of volume changes a by 0.39% and c by 0.22%.", "The integral of the spin density's size, which is 0.86 μB per atom, changes by −8.47% when squeezed and by +7.78% when stretched, so d ln m/d ln V is 4.06.", "The remaining notes are on the crystal's structure and ground state.", "In its magnetic order, a distortion strains the crystal by up to 1.5% and shifts atoms by up to 0.09 Å, which is averaged out in the structure that is given."]}, "run_times": {"this_property": ["r²SCAN relaxation in a fixed cell, 7 runs (12 atoms, 480 k-points, spin-polarised): from 81 s (2 steps) to 3.6 min (4 steps) on 16 vCPUs (Intel Xeon), summing to 17 min."]}}